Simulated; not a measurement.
{"material": "amorphous Zr₈₆Hf₁₄ oxide", "nominal_atomic_percent": {"Hf": 4.67, "O": 66.67, "Zr": 28.67}, "how_its_cells_were_made": "The learned potential PET-MAD-S 1.6 cooled 6 melts of about 100 atoms (starting temperature 3600 to 4100 K) at 83 to 240 K/ps, with its pressure corrected to DFT's, to 45% of their starting temperature, and then to 300 K in a few ps. VASP, in r²SCAN+rVV10 without spin, then relaxed each glass's atoms and volume at 0 K. Springs kept the hot anions from pairing. So fast a quench leaves more disorder than a real glass has, and the composition may really crystallise or unmix.", "cell": "Number 1 of 6. One cell's values scatter about the glass's.", "atoms_in_the_cell": {"Hf": 5, "O": 68, "Zr": 29}, "structure": {"method": "A learned potential's quench, last relaxed in r²SCAN+rVV10 by our DFT code.", "cubic_cell_side_angstrom": 10.729, "positions_angstrom": {"Hf": [[3.72, 1.09, 6.3], [9.21, 3.2, 0.55], [2.73, 7.69, 6.45], [8.03, 9.25, 4.96], [8.27, 6.54, 10.58]], "O": [[10.69, 10.41, 7.9], [4.26, 8.09, 7.9], [4.9, 0.71, 3.09], [1.28, 8.39, 5.23], [5.35, 2.39, 1.22], [2.79, 2.27, 0.76], [2.02, 1.77, 7.09], [9.35, 9.88, 10.04], [10.17, 7.41, 10.31], [10.5, 1.0, 4.76], [1.83, 3.89, 2.83], [10.72, 10.46, 2.01], [9.35, 8.31, 6.51], [0.87, 3.75, 8.36], [3.78, 2.71, 4.75], [1.3, 3.8, 5.53], [2.14, 0.48, 9.59], [7.97, 0.33, 3.98], [4.61, 8.21, 2.2], [4.19, 0.05, 8.12], [6.05, 5.27, 8.04], [8.31, 7.08, 4.47], [2.92, 5.42, 8.71], [9.13, 5.53, 1.51], [1.76, 1.32, 2.97], [2.39, 6.53, 3.25], [1.52, 9.16, 0.26], [9.82, 9.12, 3.98], [7.57, 4.49, 10.47], [4.77, 5.35, 5.01], [0.15, 1.71, 10.61], [4.35, 4.27, 2.7], [6.67, 10.52, 1.1], [6.8, 2.54, 4.29], [4.55, 2.95, 7.05], [6.63, 5.78, 2.78], [6.49, 9.61, 9.35], [6.66, 7.91, 6.33], [7.71, 10.5, 6.61], [10.14, 6.02, 6.36], [1.56, 8.29, 8.13], [4.16, 10.31, 0.15], [3.85, 7.82, 10.46], [9.32, 3.42, 4.97], [4.18, 7.94, 5.08], [8.65, 4.67, 7.91], [2.5, 9.5, 2.79], [2.54, 5.79, 6.2], [8.29, 7.34, 8.68], [0.27, 4.27, 0.19], [6.14, 1.76, 9.42], [2.15, 5.93, 0.73], [8.0, 8.15, 1.06], [2.73, 10.56, 5.11], [6.2, 6.79, 10.64], [6.37, 8.84, 3.86], [8.63, 2.28, 9.46], [10.01, 3.33, 2.46], [7.15, 2.68, 6.81], [0.38, 7.53, 2.21], [8.48, 1.37, 1.12], [10.42, 5.44, 3.82], [5.22, 10.54, 5.74], [7.23, 5.16, 5.36], [3.2, 2.89, 9.1], [9.82, 2.07, 7.11], [4.49, 4.71, 10.59], [7.54, 3.45, 2.08]], "Zr": [[5.77, 8.79, 0.6], [5.84, 4.48, 1.35], [8.41, 1.57, 5.63], [4.25, 1.45, 10.06], [2.24, 4.23, 10.31], [0.51, 1.43, 8.5], [2.61, 7.82, 1.57], [10.41, 7.28, 4.7], [0.45, 2.74, 3.94], [9.95, 8.81, 1.1], [7.78, 0.46, 10.15], [8.15, 6.47, 6.88], [2.9, 4.97, 4.24], [8.44, 4.76, 3.47], [2.94, 9.32, 9.33], [10.24, 4.04, 6.84], [0.5, 5.43, 1.9], [6.92, 1.36, 2.5], [7.06, 3.49, 8.66], [5.89, 9.55, 7.4], [10.15, 8.62, 8.46], [1.43, 0.57, 0.87], [6.05, 6.87, 4.43], [5.76, 3.65, 5.54], [0.92, 10.22, 4.0], [2.67, 3.85, 7.29], [3.69, 2.33, 2.65], [4.33, 9.63, 3.89], [4.72, 6.23, 9.23]]}}, "density": {"method": "The volume that VASP's r²SCAN+rVV10 gave after the learned potential's quench.", "known_error": "It was 4% from the measured density (root mean square) in 45 oxide glasses and dense films.", "g_per_cm3": 6.22}, "thermal_conductivity": {"method": "Calculated by the harmonic theory of Allen and Feldman, in r²SCAN+rVV10 without spin, by our plane-wave PAW DFT code. That relaxed the cell's atoms again at its volume, to 0.003 eV/Å, and found its force constants by perturbation theory, at 500 eV and Γ. They were interpolated to 4×4×4 wavevectors, with the long-ranged forces of the Born charges. A mode's diffusivity sums its couplings to the others by the heat flux, and we gave that sum's delta function a Gaussian's standard deviation of 1.1 meV, which is four spacings of the lower half of the modes. The modes have Bose–Einstein statistics, and the structure is frozen at every temperature. Anharmonicity, the long free paths of sound waves, any electrons' heat and a film's interfaces are left out.", "known_error": "It usually reads low, and it failed its check on films. For about 55 bulk oxide glasses at room temperature, it gave a median 0.8 of the measured value, and 0.65 to 1.1 for eight in ten. About a quarter of those were measured as diffusivities, which we multiplied by our own heat capacities. For 19 oxide and nitride films the median was 0.8 too, but that range was 0.5 to 1.6, and it predicted the changes between one laboratory's films no better than assuming none. In–Zn and In–Ga–Zn oxides read 0.45 to 0.75, and no oxide of Hf or Zr could be checked. Other temperatures are nearly unchecked, and the cold values can be much lower still, as Si₃N₄'s was at 100 K.", "at_300_k_w_per_m_k": 1.03, "along_x_y_and_z_at_300_k_w_per_m_k": [1.01, 1.05, 1.02], "by_temperature_w_per_m_k": {"100 K": 0.473, "150 K": 0.689, "200 K": 0.844, "250 K": 0.953, "300 K": 1.03, "400 K": 1.12, "500 K": 1.17, "600 K": 1.2}}, "dielectric_response": {"method": "Perturbation theory in r²SCAN+rVV10 by our DFT code, on a shifted 2×2×2 mesh, with the ions' part from the harmonic modes at Γ. One soft mode can dominate that part in a cell.", "known_error": "These weren't themselves checked against measurements. In 356 oxide cells both constants were a median 2% above those of a method in VASP, whose static constant erred by about 25% against measured oxides. That one was 1.6 to 1.8 times too high for five of nine films with much La or Zr, and only 0.4 to 0.6 of the four highest measured constants, those of Nb₂O₅, SrTa₂O₆, LaLuO₃ and a bismuth borate.", "electronic_dielectric_constant": 4.79, "static_dielectric_constant": 23.0, "mean_born_charges_e": {"Hf": 5.04, "O": -2.58, "Zr": 5.18}}, "notes_on_the_results": {"remarks": ["1 of the 6 melts showed Bragg peaks at first, and ended amorphous only when cooled again, faster."]}, "run_times": ["r²SCAN+rVV10 relaxation, perturbation theory with a field and Allen–Feldman sums in our DFT code (102 atoms): 694 s on 16 vCPUs (AMD EPYC)."]}